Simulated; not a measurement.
{"formula": "Pb2O3", "space_group": "P2_1/c", "property": "the band gap in LAK, TASK, mTASK or HLE17, semilocal stand-ins for a hybrid", "method": {"name": "a meta-GGA made for gaps, starting from the crystal as relaxed in r²SCAN", "program": "VASP 6.6.1", "settings": {"functional": "mTASK"}, "run_in": "mTASK", "in_general": "Each meta-GGA is self-consistent on the ground state's structure and magnetic order, without spin–orbit coupling. Against measured gaps, our mean signed errors for s–p semiconductors and for insulators over 4.5 eV were: TASK +0.1 and −0.5 eV, mTASK +0.4 and +0.5, LAK −0.2 and −2.4, HLE17 −0.3 and −1.7, and r²SCAN −0.6 and −2.5. All were low for oxides with empty d shells, and TASK averaged −0.7 in oxides and fluorides. VASP gives the levels, and our own scripts find the band edges. Any check in GPAW calls Libxc through a wrapper of our own for LAK and HLE17, and makes some of its PAW files afresh.", "caveats": ["With Tl, Pb or Bi, mTASK's gaps lay 1.0 eV over the measured ones on average in our six tests, partly for want of spin–orbit coupling."]}, "notes": ["With Tl, Pb or Bi, mTASK's gaps lay 1.0 eV over the measured ones on average in our six tests, partly for want of spin–orbit coupling."], "structure": {"cell": {"a": 7.601, "b": 5.673, "c": 7.879, "beta": 113.02}, "sites": [["Pb", "4e", 0.0871, 0.2457, 0.1165], ["Pb", "4e", 0.3876, 0.7423, 0.8499], ["O", "4e", 0.0629, 0.0697, 0.3584], ["O", "4e", 0.1907, 0.5899, 0.551], ["O", "4e", 0.3677, 0.1272, 0.7621]], "relaxed_in": "r²SCAN", "starting_structure": "a calculated one from the Materials Project"}, "values": {"band_gap_in_mTASK_in_eV": 1.86, "excess_of_the_least_direct_gap_over_the_band_gap_in_mTASK_in_eV": 0.12}, "notes_on_the_results": {"notes": ["Band gap in mTASK, by VASP, on the structure that r²SCAN gave: 1.86 eV, indirect, from a point near k = (0, 0.17, 0) to the zone-boundary point k = (0.5, 0, 0). The least direct gap is 1.98 eV, at a point near k = (0.13, 0.02, −0.19). Here k is in the reciprocal axes of the conventional cell.", "Band gap in r²SCAN itself, by our DFT code in the ground state: 1.41 eV, indirect, from a point near k = (0.06, 0.19, −0.06) to the zone-boundary point k = (0.5, 0, 0)."]}, "run_times": {"this_calculation": ["VASP, mTASK ground state and band-edge search (20 atoms, 36 k-points): 18 min on 16 vCPUs (AMD EPYC)."]}}